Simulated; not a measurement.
{"formula": "BiCu2GaSe4", "space_group": "I-42m", "property": "effective masses", "method": {"name": "r²SCAN+rVV10 without spin–orbit coupling or phonons, as the bare bands' conductivity masses, averaged over each edge's carriers at 300 K", "program": "The DFT code and BoltzTraP2 26.3.1", "known_error": "Without spin–orbit coupling, masses in compounds of Tl, Pb, Bi, Po or At can be far off, and in our tests on two lead chalcogenides were about four times the measured ones or more."}, "notes": ["A carrier's mass is the harmonic mean over directions.", "The distance to the next band is the least at one k-point, among the states within 0.1 eV of the edge.", "Spin–orbit coupling on its heavy atoms can change the masses markedly.", "Coordinates of k are in the reciprocal axes of the conventional cell.", "The remaining notes are on the crystal's structure and ground state.", "The ground state's two gaps alone don't show whether spin–orbit coupling has inverted the bands.", "r²SCAN+rVV10 puts Cu's and Ag's filled d levels too high, so such a compound's gap is typically 0.6 to 1.1 eV too narrow, and can close.", "With spin–orbit coupling a gap in r²SCAN+rVV10 is usually too narrow, unless the bands are inverted, so it needn't be nearer the real one than the gap without."], "structure": {"cell": {"a": 5.908, "c": 11.109}, "sites": [["Bi", "2a", 0, 0, 0], ["Cu", "4d", 0, 0.5, 0.25], ["Ga", "2b", 0, 0, 0.5], ["Se", "8i", 0.2191, 0.2191, 0.3574]], "relaxed_in": "r²SCAN+rVV10", "starting_structure": "a calculated one from the Alexandria database"}, "values": {"electron_mass_mₑ": 0.57, "electron_masses_by_direction_mₑ": {"in the ab plane": 0.43, "along c": 1.6}, "electron_density_of_states_mass_mₑ": 0.65, "effective_density_of_conduction_states_at_300_K_per_cm3": 1.3e+19, "conduction_bottom_at": "zone-boundary point k = (0, 0, 1)", "distance_to_the_next_conduction_band_eV": 0.79, "hole_mass_mₑ": 0.91, "hole_masses_by_direction_mₑ": {"in the ab plane": 0.65, "along c": 5.2}, "hole_density_of_states_mass_mₑ": 2.8, "effective_density_of_valence_states_at_300_K_per_cm3": 1.2e+20, "valence_top_at": "zone-boundary point k = (0.5, 0, 0.5)", "distance_to_the_next_valence_band_eV": 0.47}, "ground_state": {"method": "r²SCAN+rVV10", "program": "dft", "energy_above_hull_meV_per_atom": 89, "magnetic_order": "none"}, "run_times": {"this_property": ["r²SCAN+rVV10 single point with band energies (8 atoms, 147 k-points, bands at 30 k-points): 18 s on 4 vCPUs (AMD EPYC).", "r²SCAN+rVV10 single point with band energies, 5 runs (8 atoms, 147 k-points): from 11 s (bands at 85 k-points) to 29 s (bands at 320 k-points) on 16 vCPUs (AMD EPYC), summing to 1.7 min.", "BoltzTraP2, band interpolation and Boltzmann transport (8 atoms, 4 bands, 515 irreducible k-points): 13 s on 4 vCPUs (AMD EPYC).", "Together these used 30 vCPU-minutes."]}}